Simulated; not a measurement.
{"formula": "IrPtSn2", "space_group": "Pmma", "property": "plasma frequency and Fermi velocity", "method": {"name": "r²SCAN", "program": "The DFT code and BoltzTraP2 26.3.1", "known_error": "In our tests on 28 metals, its plasma frequencies missed the measured ones by 13% in the median and were mostly too high, most of all in the magnets Fe and FeSn, at 1.7 and 2.6 times the measured."}, "notes": ["BoltzTraP2 interpolated the bands from 3910 irreducible k-points. The sums over the Fermi surface are at 300 K, without spin–orbit coupling. The plasma frequency is Drude's, unscreened. All electrons are taken to have one mean free path λ, which isn't calculated. Correlations that make electrons heavier are left out."], "structure": {"cell": {"a": 5.554, "b": 4.063, "c": 7.045}, "sites": [["Ir", "2a", 0, 0, 0], ["Pt", "2d", 0, 0.5, 0.5], ["Sn", "2e", 0.25, 0, 0.3259], ["Sn", "2f", 0.25, 0.5, 0.8413]], "relaxed_in": "r²SCAN", "starting_structure": "a guess, made by putting other elements into a known structure and scaling its cell"}, "values": {"plasma_frequency_eV": 6.16, "rms_fermi_velocity_1e5_m_per_s": 8.75, "resistivity_times_mean_free_path_1e-16_ohm_m2": 11.9, "lowest_plasma_frequency_eV": 5.08, "highest_plasma_frequency_eV": 6.68, "resistivity_times_mean_free_path_along_best_axis_1e-16_ohm_m2": 9.92, "resistivity_times_mean_free_path_along_worst_axis_1e-16_ohm_m2": 16.0}, "ground_state": {"method": "r²SCAN", "program": "dft", "energy_above_hull_meV_per_atom": 7, "magnetic_order": "none"}, "notes_on_the_results": {"notes": ["The plasma frequency is 6.68 eV along b, 6.59 along c and 5.08 along a, with a root mean square of 6.16. On their own k-mesh, these sums have 0.38 states per eV and atom at the Fermi level.", "The resistivity times λ is 9.92 × 10⁻¹⁶ Ω m² along b, 11.2 along c and 16.0 along a, with a harmonic mean of 11.9.", "The remaining notes are on the crystal's structure and ground state.", "The crystal's relaxation began in space group Pmc2_1 with 8 atoms in the primitive cell, and ended within 0.03 Å of the higher symmetry of space group Pmma.", "The crystal lies 7 meV per atom above another structure of this formula, one from OQMD in space group P-3m1."]}, "run_times": {"this_property": ["r²SCAN single point with band energies (8 atoms, 280 k-points, bands at 96 k-points): 29 s on 4 vCPUs (Intel Xeon).", "r²SCAN single point with band energies, 10 runs (8 atoms, 280 k-points): from 5 s (bands at 230 k-points) to 52 s (bands at 1,303 k-points) on 16 vCPUs, summing to 3.7 min.", "BoltzTraP2, band interpolation and Boltzmann transport, 4 runs (8 atoms, 6 bands): from 10 s (96 irreducible k-points) to 22 s (1,504 irreducible k-points) on 4 vCPUs (Intel Xeon), summing to 54 s.", "BoltzTraP2, band interpolation and Boltzmann transport (8 atoms, 6 bands, 3,910 irreducible k-points): 96 s on 32 vCPUs (AMD EPYC).", "Together these used 1.9 vCPU-hours."]}}